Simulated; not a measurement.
{"formula": "C20H36N4O10", "space_group": "P-1", "property": "band gap", "method": {"name": "HSE06, without phonons or spin–orbit coupling, but for the values that name the coupling", "program": "dft"}, "notes": ["Coordinates of k are in the reciprocal axes of the conventional cell."], "structure": {"cell": {"a": 4.744, "b": 7.971, "c": 16.291, "alpha": 96.8, "beta": 96.04, "gamma": 107.94}, "sites": [["C", "2i", 0.0657, 0.4412, 0.4732], ["C", "2i", 0.1321, 0.5091, 0.3918], ["C", "2i", 0.1988, 0.6861, 0.134], ["C", "2i", 0.2014, 0.0745, 0.691], ["C", "2i", 0.2358, 0.8836, 0.8836], ["C", "2i", 0.244, 0.9775, 0.7606], ["C", "2i", 0.2755, 0.4052, 0.3358], ["C", "2i", 0.3622, 0.5635, 0.102], ["C", "2i", 0.3784, 0.7938, 0.8361], ["C", "2i", 0.4344, 0.5728, 0.0141], ["H", "2i", -0.036, 0.0547, 0.6731], ["H", "2i", 0.0726, 0.487, 0.6451], ["H", "2i", 0.0396, 0.0826, 0.8556], ["H", "2i", 0.0903, 0.6959, 0.5398], ["H", "2i", 0.1902, 0.8784, 0.9469], ["H", "2i", 0.2001, 0.5736, 0.2365], ["H", "2i", 0.2709, 0.4357, 0.5085], ["H", "2i", 0.2223, 0.4282, 0.1069], ["H", "2i", 0.3159, 0.218, 0.7089], ["H", "2i", 0.2314, 0.5581, 0.9714], ["H", "2i", 0.2846, 0.6475, 0.4049], ["H", "2i", 0.3307, 0.1834, 0.4537], ["H", "2i", 0.2712, 0.9995, 0.483], ["H", "2i", 0.2881, 0.0272, 0.6369], ["H", "2i", 0.4068, 0.2959, 0.9887], ["H", "2i", 0.4768, 0.6927, 0.8475], ["H", "2i", 0.4341, 0.4102, 0.8531], ["H", "2i", 0.4769, 0.8056, 0.7112], ["O", "2i", 0.1233, 0.6728, 0.2084], ["O", "2i", 0.1343, 0.7925, 0.0925], ["O", "2i", 0.3397, 0.1261, 0.5033], ["O", "2i", 0.3123, 0.4483, 0.2639], ["O", "2i", 0.3598, 0.282, 0.3602], ["N", "2i", 0.154, -0.0036, 0.8353], ["N", "2i", 0.3813, 0.8541, 0.7606]], "relaxed_in": "r²SCAN+rVV10", "starting_structure": "a measured one from the Crystallography Open Database"}, "values": {"band_gap_eV": 6.03, "gap_type": "indirect", "valence_top_at": "zone-boundary point k = (0, 0.5, 0)", "conduction_bottom_at": "zone-boundary point k = (0.5, 0, −0.5)", "least_direct_gap_eV": 6.1, "least_direct_gap_at": "zone-boundary point k = (0.5, 0, −0.5)", "band_gap_with_spin_orbit_eV": 6.03}, "ground_state": {"method": "r²SCAN+rVV10", "program": "dft", "energy_above_hull_meV_per_atom": 108, "band_gap_eV": 5.08, "magnetic_order": "none"}, "notes_on_the_results": {"notes": ["Spin–orbit coupling doesn't change the gap in r²SCAN on this structure, and so is taken not to change HSE06's."], "on_the_method": {"known_error": "In our tests on 19 crystals other than halides to which it gave over 6 eV, HSE06 missed the measured gap, mostly an edge of absorption, by 0.65 eV on average, and was usually too narrow."}}, "run_times": {"this_property": ["HSE06 single point with band energies (70 atoms, 12 k-points, bands at 6 k-points): 22 s on 16 vCPUs (AMD EPYC).", "r²SCAN single point, 2 runs (70 atoms): 17 s (24 k-points) and 47 s (80 k-points) on 16 vCPUs (Intel Xeon).", "r²SCAN single point with band energies, 2 runs (70 atoms, 24 k-points): 33 s (bands at 36 k-points) and 48 s (bands at 84 k-points) on 16 vCPUs (Intel Xeon).", "r²SCAN+SOC single point with band energies (70 atoms, 24 k-points, with a search for the band edges over many further k-points): 52 s on 16 vCPUs (Intel Xeon).", "Together these used 58 vCPU-minutes.", "Of these, the runs added for a study of the band edges with spin–orbit coupling (methods run: r²SCAN, r²SCAN+SOC) used 53 vCPU-minutes.", "A calculation may also rest on runs that weren't added for it."]}}